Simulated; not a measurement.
{"material": "amorphous Ge₃₆Te₃₅Se₂₉", "nominal_atomic_percent": {"Ge": 36.0, "Se": 29.0, "Te": 35.0}, "how_its_cells_were_made": "A learned potential (a NEP) cooled 6 melts of about 100 atoms (starting temperature 1200 K) at 0.7 K/ps, under 0.3 GPa, and another, PET-MAD, annealed them. VASP, in r²SCAN+rVV10 without spin, then relaxed each glass's atoms and volume at 0 K. The melts were cooled under a load, which was chosen to bring six trial glasses near their measured densities. So fast a quench leaves more disorder than a real glass has, and the composition may really crystallise or unmix.", "cell": "Number 2 of 6. One cell's values scatter about the glass's.", "atoms_in_the_cell": {"Ge": 36, "Se": 29, "Te": 35}, "structure": {"method": "A learned potential's quench, last relaxed in r²SCAN+rVV10 by our DFT code.", "cubic_cell_side_angstrom": 14.801, "positions_angstrom": {"Ge": [[9.0, 8.71, 6.55], [0.88, 0.43, 7.21], [4.86, 12.24, 2.53], [0.31, 12.07, 10.64], [0.41, 3.45, 9.9], [8.14, 5.61, 4.8], [2.46, 6.11, 4.97], [12.91, 9.24, 12.75], [3.14, 13.07, 14.25], [7.36, 14.54, 8.36], [0.12, 3.29, 0.41], [13.67, 0.82, 2.65], [6.85, 12.51, 5.56], [7.21, 12.29, 14.39], [5.44, 8.0, 6.2], [5.71, 9.26, 4.03], [10.8, 2.98, 4.68], [14.36, 13.95, 13.7], [5.75, 6.8, 2.58], [0.58, 1.11, 10.83], [5.5, 2.92, 9.44], [10.46, 10.67, 0.14], [8.89, 2.96, 7.53], [4.86, 9.62, 12.57], [11.57, 11.36, 3.71], [0.01, 12.74, 5.31], [6.47, 11.36, 7.81], [8.24, 2.19, 13.64], [7.09, 14.63, 0.5], [11.03, 7.64, 13.08], [8.6, 5.09, 11.21], [13.76, 4.79, 3.43], [13.85, 5.64, 12.41], [14.21, 8.89, 4.29], [2.71, 4.46, 7.37], [5.19, 7.36, 0.09]], "Se": [[11.42, 4.74, 3.16], [9.34, 0.55, 7.4], [9.73, 6.44, 6.37], [0.71, 4.05, 13.02], [10.06, 12.1, 2.0], [11.81, 5.44, 13.61], [6.02, 1.27, 13.72], [11.32, 3.38, 6.94], [8.0, 12.46, 9.32], [3.9, 2.99, 11.21], [5.47, 14.2, 6.98], [8.19, 6.36, 2.56], [4.63, 11.48, 4.81], [12.8, 10.76, 14.6], [5.95, 5.69, 5.76], [3.45, 8.96, 14.34], [9.12, 1.06, 0.75], [9.83, 8.36, 0.22], [6.62, 8.1, 13.05], [2.69, 12.02, 1.71], [6.67, 1.04, 10.24], [8.38, 3.21, 4.67], [14.62, 2.74, 4.13], [14.77, 5.45, 1.4], [9.25, 11.84, 13.23], [10.03, 3.37, 10.26], [13.66, 13.95, 7.04], [13.49, 5.07, 10.1], [4.46, 2.74, 7.32]], "Te": [[9.74, 7.43, 10.82], [2.78, 3.44, 3.39], [3.08, 7.62, 7.2], [0.57, 10.34, 6.16], [5.17, 4.1, 1.93], [6.99, 8.72, 8.29], [4.05, 11.56, 8.9], [11.05, 9.99, 7.5], [12.78, 1.88, 0.26], [6.53, 10.53, 1.38], [2.68, 4.94, 10.17], [1.83, 0.64, 13.05], [10.09, 1.5, 11.98], [0.28, 7.87, 12.84], [2.2, 1.87, 1.13], [2.32, 14.79, 9.27], [6.59, 5.32, 9.57], [8.13, 4.76, 13.74], [14.57, 6.48, 5.4], [10.74, 12.28, 6.05], [11.22, 0.58, 3.84], [2.03, 14.39, 5.04], [13.77, 12.51, 2.93], [0.49, 8.78, 1.98], [5.79, 14.66, 2.73], [3.76, 9.18, 10.24], [3.91, 5.11, 14.49], [12.72, 10.67, 10.66], [1.13, 11.54, 13.26], [11.67, 8.79, 3.75], [5.4, 12.25, 12.49], [2.89, 7.94, 2.96], [0.15, 2.98, 7.33], [8.29, 9.81, 4.36], [13.36, 14.23, 11.08]]}}, "density": {"method": "The volume that VASP's r²SCAN+rVV10 gave after the learned potential's quench.", "known_error": "It was about 4% under the measured density in 32 chalcogenide glasses and films.", "g_per_cm3": 4.8}, "thermal_conductivity": {"method": "Calculated by the harmonic theory of Allen and Feldman, in r²SCAN+rVV10 without spin, by our plane-wave PAW DFT code. That relaxed the cell's atoms again at its volume, to 0.003 eV/Å, and found its force constants by perturbation theory, at 300 eV and Γ. They were interpolated to 4×4×4 wavevectors, with the long-ranged forces of the Born charges. A mode's diffusivity sums its couplings to the others by the heat flux, and we gave that sum's delta function a Gaussian's standard deviation of 0.35 meV, which is four spacings of the lower half of the modes. The modes have Bose–Einstein statistics, and the structure is frozen at every temperature. Anharmonicity, the long free paths of sound waves, any electrons' heat and a film's interfaces are left out.", "known_error": "It usually reads low, and it failed its check on changes. For about 35 chalcogenide glasses and films at room temperature, it gave a median of about 0.75 of the measured value, and 0.6 to 1.15 for eight in ten. Most bulk selenides read about 0.7, as did Ge₂Sb₂Te₅, the best-measured film, while one laboratory's films and two Te-rich glasses mostly read high. It followed the changes among bulk Ge–Ga–Se glasses, but among like tellurides it did worse than assuming none. Other temperatures are unchecked, and many such glasses soften or crystallise below 600 K.", "at_300_k_w_per_m_k": 0.136, "along_x_y_and_z_at_300_k_w_per_m_k": [0.121, 0.153, 0.135], "by_temperature_w_per_m_k": {"100 K": 0.125, "150 K": 0.132, "200 K": 0.134, "250 K": 0.135, "300 K": 0.136, "400 K": 0.137, "500 K": 0.137, "600 K": 0.138}}, "dielectric_response": {"method": "Perturbation theory in r²SCAN+rVV10 by our DFT code, on one shifted k-point, with the ions' part from the harmonic modes at Γ. One soft mode can dominate that part in a cell.", "known_error": "These weren't checked against measurements, and defect levels in a quenched cell's gap can inflate them. In 99 chalcogenide cells the electronic constant was a median 6% above that of a method in VASP, and the static one 9%. In this cell, the program warned that the k-points may be too few for this response.", "electronic_dielectric_constant": 10.7, "static_dielectric_constant": 16.6, "mean_born_charges_e": {"Ge": 2.15, "Se": -1.58, "Te": -0.9}}, "run_times": ["r²SCAN+rVV10 relaxation, perturbation theory with a field and Allen–Feldman sums in our DFT code (100 atoms): 1,314 s on 16 vCPUs (AMD EPYC)."]}